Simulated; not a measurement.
{"material": "amorphous SiO₂/largely crystalline HfO₂ with an oxide layer of 75% Dy and 25% Rb", "family": "dipole layers between amorphous silica and largely crystalline hafnia", "design": {"dopant": "Rb", "codopant": "Dy", "share": 75}, "added_cations_1e14_per_cm2": {"Dy": 5.44, "Rb": 1.81}, "method": "Learned potentials made this structure. NEP89 quenched the two films, and PET-MAD relaxed them, and then, with every mass set to 25 u, melted the middle of the stack at 5000 K, held it at 3200 K for 4.5 ps, cooled it to 1400 K in 9 ps and then to 100 K, and relaxed it. r²SCAN in our DFT code at 500 eV (PAW, Γ point, dipole correction) then relaxed it for up to 12 steps, towards 0.12 eV/Å. Atoms tagged 0 stayed where the potentials put them, and those tagged 2 moved as one body. The undoped stacks' and crystalline oxides' values were calculated beforehand in our DFT code, with the same PAW files. A threshold shift is the vacuum step of a blank, which is the same stack with a layer of HfO₂, less this stack's. The learned potential is poor for open 4f shells, so it melted Y in place of Dy, and only the DFT relaxation tells the two apart. There Dy is trivalent, with its 4f electrons held in the core, so their levels are left out of the gap.", "check_against_measurements": "This method missed its check: for six elements, differences between mean shifts were 0.32 V off, where 0.25 was allowed and predicting no change gives 0.44. That supports a large change's direction, and not its size. The other quantities are unchecked. Measured with Dy alone, in other stacks: about −0.25 V from a 1 nm cap, of which an unknown share reached the interface (Van Elshocht et al., Journal of Vacuum Science and Technology B 27, 209, 2009). No measured shift was compared for Rb.", "limits": "There is no silicon channel, gate metal or fixed charge, and the layer was put at the interface by hand. The potentials have no explicit long-range electrostatics. PET-MAD's energies favour large dipoles more than r²SCAN's do, so it probably exaggerates differences between layers. The slab's free faces can set its gap. The melt's height is fixed by an assumed volume for each oxide, which the added thickness mostly repeats.", "note": "This is one small glass. Its step scatters from glass to glass by 0.6 to 1.2 V, depending on the layer, so only the mean of many is a prediction. A state's shares are as our DFT code divides it among the atoms, and another division would give other shares.", "caution": "Some of these results are doubtful; see the notes after them.", "zero_of_the_shifts": "The blank only adds HfO₂ to HfO₂, which should shift nothing, yet its vacuum step lies 0.26 ± 0.05 V from that of the stack with no layer, for an unknown cause. So the zero of these shifts is unsure by about that much, and those from the blank were mostly more negative than the measured ones.", "threshold_shift_of_all_cells_V": {"mean": -0.789, "standard_error": 0.092, "cells": 127, "mean_from_the_stack_with_no_layer": -0.521}, "r2SCAN": {"vacuum_step_hafnia_less_silica_eV": -1.817, "slab_gap_eV": 3.854, "highest_filled_state_shares": {"O": 0.95, "Si": 0.04, "Hf": 0.0, "Dy": 0.01, "Rb": 0.0}, "lowest_empty_state_shares": {"O": 0.39, "Si": 0.0, "Hf": 0.61, "Dy": 0.0, "Rb": 0.0}, "threshold_shift_V": 1.27, "largest_force_left_eV_per_angstrom": 0.742, "dopants": {"Dy": {"effective_coordination_number": 4.53, "oxygen_bond_angstrom": 2.22, "share_of_its_oxygens_on_Si": 0.77, "share_of_its_oxygens_on_Hf": 0.27}, "Rb": {"effective_coordination_number": 7.26, "oxygen_bond_angstrom": 2.958, "share_of_its_oxygens_on_Si": 0.75, "share_of_its_oxygens_on_Hf": 0.31}}, "Si_O_Si_bridges": 38, "oxygens_on_one_Si": 19, "O_O_bonds": 0}, "structure_from_the_learned_potentials": {"cell_angstrom": [10.5, 10.5, 29.0], "elements": "O O Si Si O O O O O Si O O O Si Si Si O O Si O Si O O Si O Si O Si O O O O O O O Si Si O Si O Si Si Si O O O Si Si O Si O O O O Si O O Si O O O O O O Si O O O O O Si O Hf O O O O Hf Hf Hf O O O O O Hf O Hf O Hf O O O O Hf Hf O O Hf O O O Hf Hf Hf O O O O Hf O O Hf O O Hf Hf O O O O O O O O Hf O Hf O O O O Hf O O O Hf Hf O Hf O O Hf O O Dy O O Rb O O Dy O O O O O Dy Rb Dy Dy Dy", "tags": "010111000101001111101011001110110110000000100001010000011011101101010011221212221111212121112222121211121222112221121122122111121112122122211212111111111111111111", "positions_angstrom": [[4.548, 9.423, 6.181], [9.824, 3.64, 9.169], [1.286, 8.733, 8.79], [1.067, 0.97, 9.881], [6.166, 1.685, 12.856], [4.788, 2.707, 10.625], [8.358, 1.677, 8.351], [8.595, 7.397, 7.645], [8.01, 4.345, 7.456], [4.965, 7.187, 9.84], [7.079, 8.586, 5.692], [10.436, 1.18, 11.085], [4.397, 6.359, 8.568], [4.321, 5.8, 7.072], [6.957, 9.482, 10.126], [3.565, 7.371, 12.421], [8.459, 8.894, 9.686], [1.521, 4.855, 14.293], [0.991, 5.905, 13.213], [0.946, 1.65, 8.333], [9.119, 7.482, 9.175], [2.76, 8.645, 8.103], [6.64, 0.602, 9.789], [5.179, 2.779, 12.253], [8.089, 6.135, 5.465], [7.242, 4.876, 6.112], [3.71, 7.646, 10.818], [3.421, 2.739, 9.714], [1.329, 9.847, 9.949], [6.336, 0.711, 5.209], [6.124, 4.16, 12.402], [1.212, 0.964, 13.396], [6.229, 2.314, 7.249], [5.916, 6.191, 10.7], [3.825, 3.019, 13.072], [0.662, 1.818, 6.722], [0.393, 9.435, 6.115], [3.767, 2.085, 8.183], [6.037, 2.273, 5.651], [2.039, 2.406, 6.147], [8.977, 3.139, 7.92], [6.831, 1.205, 8.249], [10.314, 0.533, 12.679], [0.237, 0.528, 5.816], [6.647, 10.227, 7.628], [4.456, 2.57, 5.51], [3.451, 2.866, 6.766], [9.96, 8.357, 13.753], [1.895, 8.942, 5.674], [3.856, 1.577, 16.481], [9.952, 2.892, 6.638], [6.951, 3.549, 5.14], [3.434, 4.455, 7.048], [9.718, 8.455, 5.522], [8.378, 7.651, 6.057], [2.601, 4.109, 9.695], [2.397, 1.686, 10.499], [3.227, 8.516, 6.529], [9.082, 1.141, 13.542], [2.742, 0.318, 16.364], [2.028, 7.2, 12.908], [3.613, 6.975, 6.201], [4.212, 8.527, 13.384], [6.68, 6.646, 13.255], [6.135, 9.835, 6.131], [5.823, 8.493, 9.432], [0.512, 7.299, 8.967], [9.091, 6.213, 10.083], [0.296, 9.447, 7.728], [5.799, 5.492, 6.505], [5.84, 5.732, 12.259], [10.17, 9.391, 12.506], [1.393, 0.117, 22.331], [5.228, 8.871, 21.852], [8.968, 7.165, 20.103], [0.024, 0.121, 23.804], [3.527, 5.711, 18.603], [9.23, 1.867, 23.431], [1.392, 7.117, 22.33], [9.23, 8.865, 23.434], [6.423, 8.884, 18.294], [7.631, 0.11, 16.28], [1.026, 9.036, 18.018], [8.921, 8.717, 18.01], [5.273, 7.12, 23.81], [7.634, 7.167, 18.632], [8.085, 0.117, 23.859], [5.109, 5.207, 19.748], [2.505, 1.867, 22.047], [10.25, 5.37, 19.645], [3.929, 3.449, 19.658], [8.584, 8.667, 14.541], [0.025, 7.12, 23.804], [8.084, 3.618, 23.858], [3.977, 8.866, 23.435], [6.641, 7.117, 22.336], [6.342, 5.441, 18.156], [10.477, 5.373, 21.846], [2.514, 0.015, 18.613], [7.753, 1.867, 22.047], [4.287, 1.145, 18.021], [9.056, 0.052, 19.991], [7.686, 3.843, 17.999], [1.392, 3.617, 22.33], [5.102, 9.042, 19.807], [8.084, 7.116, 23.86], [5.273, 0.119, 23.808], [7.754, 5.368, 22.047], [1.551, 1.867, 18.497], [5.223, 1.849, 19.734], [7.755, 8.866, 22.048], [5.273, 3.619, 23.81], [3.977, 5.367, 23.436], [1.057, 5.353, 18.042], [1.131, 3.775, 20.175], [3.978, 1.866, 23.437], [7.681, 0.133, 18.358], [6.094, 7.105, 20.164], [10.478, 8.872, 21.847], [5.227, 5.372, 21.852], [4.26, 5.936, 12.701], [0.024, 3.618, 23.802], [2.832, 3.618, 23.858], [7.682, 3.444, 16.139], [5.044, 1.493, 15.452], [10.312, 1.73, 19.593], [6.401, 3.671, 20.198], [6.642, 0.116, 22.336], [6.415, 0.132, 20.181], [9.546, 1.037, 17.808], [0.553, 8.842, 14.881], [2.833, 0.117, 23.858], [2.19, 7.174, 18.014], [10.477, 1.872, 21.845], [2.506, 8.868, 22.044], [1.126, 10.489, 20.181], [9.229, 5.367, 23.432], [6.641, 3.618, 22.336], [5.226, 1.872, 21.852], [2.351, 3.79, 18.434], [3.868, 0.193, 20.157], [2.832, 7.117, 23.857], [10.236, 8.865, 19.713], [2.505, 5.368, 22.045], [9.233, 3.46, 19.356], [2.645, 9.143, 14.903], [3.49, 8.577, 18.758], [1.067, 7.134, 20.036], [4.449, 5.122, 15.398], [2.791, 7.492, 16.206], [10.132, 6.779, 13.44], [7.173, 1.759, 14.857], [6.87, 9.36, 11.708], [8.855, 5.622, 18.093], [3.166, 3.053, 16.698], [0.816, 4.909, 11.92], [6.796, 1.965, 18.38], [1.795, 3.057, 12.986], [8.211, 2.847, 11.217], [0.62, 5.15, 9.798], [6.593, 8.712, 13.592], [9.708, 9.917, 16.254]]}, "structure_after_r2SCAN": {"cell_angstrom": [10.5, 10.5, 29.0], "elements": "O O Si Si O O O O O Si O O O Si Si Si O O Si O Si O O Si O Si O Si O O O O O O O Si Si O Si O Si Si Si O O O Si Si O Si O O O O Si O O Si O O O O O O Si O O O O O Si O Hf O O O O Hf Hf Hf O O O O O Hf O Hf O Hf O O O O Hf Hf O O Hf O O O Hf Hf Hf O O O O Hf O O Hf O O Hf Hf O O O O O O O O Hf O Hf O O O O Hf O O O Hf Hf O Hf O O Hf O O Dy O O Rb O O Dy O O O O O Dy Rb Dy Dy Dy", "tags": "010111000101001111101011001110110110000000100001010000011011101101010011221212221111212121112222121211121222112221121122122111121112122122211212111111111111111111", "positions_angstrom": [[4.548, 9.423, 6.181], [9.807, 3.637, 9.188], [1.286, 8.733, 8.79], [1.053, 0.979, 9.86], [6.096, 1.737, 12.731], [4.744, 2.734, 10.502], [8.358, 1.677, 8.351], [8.595, 7.397, 7.645], [8.01, 4.345, 7.456], [4.858, 7.286, 9.799], [7.079, 8.586, 5.692], [10.416, 1.101, 11.064], [4.397, 6.359, 8.568], [4.321, 5.8, 7.072], [6.821, 9.53, 10.162], [3.356, 7.235, 12.232], [8.305, 8.87, 9.707], [1.422, 4.686, 14.191], [0.866, 5.69, 13.088], [0.946, 1.65, 8.333], [9.04, 7.5, 9.201], [2.76, 8.645, 8.103], [6.568, 0.638, 9.78], [5.165, 2.865, 12.071], [8.089, 6.135, 5.465], [7.242, 4.876, 6.112], [3.467, 7.58, 10.649], [3.369, 2.776, 9.648], [1.382, 9.877, 9.922], [6.336, 0.711, 5.209], [6.095, 4.228, 12.135], [1.48, 0.524, 13.068], [6.229, 2.314, 7.249], [5.866, 6.457, 10.758], [3.87, 3.1, 13.017], [0.662, 1.818, 6.722], [0.393, 9.435, 6.115], [3.767, 2.085, 8.183], [6.037, 2.273, 5.651], [2.039, 2.406, 6.147], [8.977, 3.139, 7.92], [6.831, 1.205, 8.249], [10.454, 0.225, 12.512], [0.237, 0.528, 5.816], [6.647, 10.227, 7.628], [4.456, 2.57, 5.51], [3.451, 2.866, 6.766], [9.765, 8.11, 13.477], [1.895, 8.942, 5.674], [2.863, 1.266, 16.04], [9.952, 2.892, 6.638], [6.951, 3.549, 5.14], [3.434, 4.455, 7.048], [9.718, 8.455, 5.522], [8.378, 7.651, 6.057], [2.575, 4.146, 9.601], [2.337, 1.771, 10.505], [3.227, 8.516, 6.529], [9.449, 0.763, 13.64], [1.654, 0.145, 16.092], [1.818, 7.021, 12.712], [3.613, 6.975, 6.201], [3.98, 8.405, 13.163], [6.345, 6.56, 13.413], [6.135, 9.835, 6.131], [5.638, 8.636, 9.421], [0.512, 7.299, 8.967], [9.072, 6.224, 10.106], [0.296, 9.447, 7.728], [5.799, 5.492, 6.505], [5.692, 5.778, 12.218], [10.19, 9.113, 12.226], [0.675, -0.064, 21.817], [4.51, 8.69, 21.338], [8.254, 6.968, 19.608], [-0.693, -0.06, 23.29], [2.792, 5.516, 18.106], [8.512, 1.686, 22.917], [0.675, 6.936, 21.816], [8.512, 8.684, 22.92], [5.683, 8.675, 17.731], [6.956, -0.221, 15.669], [0.33, 8.803, 17.617], [8.212, 8.559, 17.537], [4.555, 6.939, 23.296], [6.946, 6.994, 18.12], [7.367, -0.064, 23.346], [4.36, 5.036, 19.245], [1.787, 1.686, 21.534], [9.568, 5.216, 19.14], [3.248, 3.242, 19.055], [8.342, 8.49, 14.116], [-0.692, 6.939, 23.291], [7.367, 3.437, 23.344], [3.26, 8.685, 22.921], [5.924, 6.936, 21.822], [5.607, 5.296, 17.704], [9.76, 5.192, 21.333], [1.747, -0.226, 18.224], [7.035, 1.686, 21.534], [3.518, 0.892, 17.501], [8.352, -0.125, 19.47], [6.915, 3.681, 17.671], [0.675, 3.436, 21.816], [4.417, 8.844, 19.295], [7.366, 6.935, 23.347], [4.556, -0.062, 23.295], [7.036, 5.187, 21.533], [0.834, 1.707, 18.077], [4.496, 1.618, 19.185], [7.038, 8.686, 21.534], [4.556, 3.438, 23.296], [3.259, 5.186, 22.922], [0.337, 5.196, 17.498], [0.456, 3.655, 19.655], [3.26, 1.685, 22.923], [7.039, -0.146, 17.837], [5.397, 6.938, 19.667], [9.761, 8.69, 21.334], [4.509, 5.191, 21.339], [4.074, 5.808, 12.466], [-0.693, 3.438, 23.289], [2.115, 3.437, 23.344], [6.684, 3.439, 15.769], [3.882, 0.798, 14.877], [9.58, 1.566, 19.103], [5.704, 3.464, 19.621], [5.924, -0.065, 21.823], [5.747, -0.06, 19.638], [8.767, 0.98, 17.299], [0.233, 8.631, 14.688], [2.115, -0.064, 23.345], [1.507, 7.028, 17.441], [9.76, 1.691, 21.332], [1.788, 8.686, 21.53], [0.378, 10.32, 19.718], [8.511, 5.186, 22.918], [5.924, 3.437, 21.822], [4.509, 1.692, 21.338], [1.616, 3.634, 17.9], [3.198, 0.022, 19.692], [2.114, 6.936, 23.344], [9.518, 8.647, 19.212], [1.787, 5.186, 21.532], [8.508, 3.286, 18.953], [2.298, 9.2, 14.421], [2.727, 8.356, 18.434], [0.35, 6.926, 19.568], [4.091, 5.174, 15.207], [2.439, 7.491, 15.826], [9.965, 6.507, 13.265], [5.946, 1.631, 14.918], [6.691, 9.398, 11.739], [8.128, 5.405, 17.617], [2.407, 2.826, 16.104], [0.759, 4.647, 11.826], [6.014, 1.695, 17.722], [1.86, 2.859, 12.9], [8.56, 3.331, 11.707], [0.62, 5.16, 9.734], [6.277, 8.67, 13.618], [9.232, 10.088, 15.544]]}, "notes_on_the_results": {"known_limit": "Where our DFT code holds a lanthanide's 4f shell in the core, it uses pslibrary's PAW files with an added f projector. That projector was set by agreement with VASP, so a repeat in VASP isn't wholly independent. "}, "run_times": ["melt and quench of 2 cells with the learned potential PET-MAD, 64 runs (162 atoms): 2,013 to 7,165 s each on 4 vCPUs (AMD EPYC, Intel Xeon).", "r²SCAN relaxation in our DFT code, 127 runs (162 atoms): 134 to 1,082 s each on 16 vCPUs (AMD EPYC, Intel Xeon).", "HSE06 single point in our DFT code, 4 runs (162 atoms): 441 to 840 s each on 16 vCPUs (AMD EPYC, Intel Xeon)."]}